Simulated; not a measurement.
{"formula": "La2RhAg2", "space_group": "C2/m", "property": "plasma frequency and Fermi velocity", "method": {"name": "r²SCAN", "program": "The DFT code and BoltzTraP2 26.3.1", "known_error": "In our tests on 28 metals, its plasma frequencies missed the measured ones by 13% in the median and were mostly too high, most of all in the magnets Fe and FeSn, at 1.7 and 2.6 times the measured."}, "notes": ["BoltzTraP2 interpolated the bands from 1796 irreducible k-points. The sums over the Fermi surface are at 300 K, without spin–orbit coupling. The plasma frequency is Drude's, unscreened. All electrons are taken to have one mean free path λ, which isn't calculated. Correlations that make electrons heavier are left out."], "structure": {"cell": {"a": 10.88, "b": 4.027, "c": 11.938, "beta": 108.43}, "sites": [["La", "4i", 0.0032, 0, 0.3391], ["La", "4i", 0.1895, 0, 0.13], ["Rh", "4i", 0.3095, 0, 0.6995], ["Ag", "4i", 0.3275, 0, 0.4552], ["Ag", "4i", 0.4603, 0, 0.1041]], "relaxed_in": "r²SCAN", "starting_structure": "a calculated one from the Alexandria database"}, "values": {"plasma_frequency_eV": 2.8, "rms_fermi_velocity_1e5_m_per_s": 3.66, "resistivity_times_mean_free_path_1e-16_ohm_m2": 24.5, "lowest_plasma_frequency_eV": 2.33, "highest_plasma_frequency_eV": 3.13, "resistivity_times_mean_free_path_along_best_axis_1e-16_ohm_m2": 19.4, "resistivity_times_mean_free_path_along_worst_axis_1e-16_ohm_m2": 32.8}, "ground_state": {"method": "r²SCAN", "program": "dft", "energy_above_hull_meV_per_atom": 61, "magnetic_order": "none"}, "notes_on_the_results": {"notes": ["The plasma frequency is 3.13 eV along b, 2.88 at 5° from c and 2.33 at 5° from the normal to the bc plane, with a root mean square of 2.80. On their own k-mesh, these sums have 0.56 states per eV and atom at the Fermi level.", "The resistivity times λ is 19.4 × 10⁻¹⁶ Ω m² along b, 24.7 at 5° from the normal to the ab plane and 32.8 at 5° from a, with a harmonic mean of 24.5."]}, "run_times": {"this_property": ["r²SCAN single point with band energies, 8 runs (10 atoms, 180 k-points): from 8 s (bands at 85 k-points) to 63 s (bands at 614 k-points) on 16 vCPUs, summing to 4.7 min.", "BoltzTraP2, band interpolation and Boltzmann transport, 4 runs (10 atoms, 6 bands): from 2 s (85 irreducible k-points) to 18 s (1,796 irreducible k-points) on 4 vCPUs (Intel Xeon), summing to 31 s.", "Together these used 77 vCPU-minutes."]}}